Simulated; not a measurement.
{"formula": "Sr4Ca5Mg2", "space_group": "P2/m", "property": "orbital make-up of the electronic states", "method": {"name": "r²SCAN, with Löwdin's projections of the states", "program": "our DFT code", "known_error": "In our tests on 61 crystals, our DFT code and VASP agreed within 0.05 eV on a centre and 1 point on a share nine times in ten, but another choice of orbitals often changes a share by 10 to 60% of itself, and typically moves a centre by 0.1 eV, or by 0.3 for an early metal's d and 0.7 for a metal's p."}, "notes": ["Our DFT code projects the states on free atoms' orbitals, made orthogonal by Löwdin's method, and our own script averages over energy, so counts and shares are approximate.", "Densities of states are of both spins, and are converged to about 5%, except beside narrow peaks and in dips. Those at the Fermi level are averaged over about 0.1 eV, so beside a steep edge they take in its tail.", "The rest of the states lies in shells that aren't named, such as most elements' outer s, or in no orbital, as between the atoms. Most metals' empty p shells aren't projected on, so their neighbours' counts and shares take in part of that weight.", "The empty d shells of Sr and Ca are projected on for the shares, and not for the counts.", "The d shells of Sr and Ca are wide enough to take in part of the neighbours' states, so their weight at the Fermi level can be too high."], "values": {"states_at_the_fermi_level_per_eV_per_atom": 0.7, "mean_states_per_eV_per_atom_in_ranges_from_the_fermi_level": {"−1.5 to 0 eV": 0.73, "−0.3 to 0 eV": 0.83, "0 to 0.3 eV": 0.93, "0 to 1.5 eV": 1.38}, "shares_at_the_fermi_level_percent": {"Sr 4d": 39, "Ca 3d": 31, "the rest": 30}, "states_at_the_fermi_level_per_eV_per_atom_of_its_element": {"Sr 4d": 0.75, "Ca 3d": 0.48}}, "structure": {"cell": {"a": 9.777, "b": 4.049, "c": 12.399, "beta": 93.15}, "sites": [["Sr", "2m", 0.2597, 0, 0.5522], ["Sr", "2m", 0.3373, 0, 0.1292], ["Ca", "1b", 0, 0.5, 0], ["Ca", "2n", 0.0605, 0.5, 0.3103], ["Ca", "2n", 0.3089, 0.5, 0.8349], ["Mg", "2n", 0.4411, 0.5, 0.3657]], "relaxed_in": "r²SCAN", "starting_structure": "a calculated one from the Alexandria database"}, "ground_state": {"method": "r²SCAN", "program": "our DFT code", "energy_above_hull_meV_per_atom": null, "magnetic_order": "antiferromagnetic"}, "notes_on_the_results": {"notes": ["This analysis names no shell of its elements.", "Within 1.5 eV of the Fermi level the density of states, per eV and atom and averaged over about 0.1 eV, is highest (1.63) at the upper end of that range. Within 1.5 eV of the Fermi level it is lowest (0.51) at the lower end of that range.", "The remaining notes are on the crystal's structure and ground state.", "The spin density's absolute value adds up to 3.83 μB per formula unit, and the moments within atomic spheres, without their signs, to 0.15. Before it's relaxed, this state lies 8.2 meV per atom below the one without spin. Another pattern of the spins is too close in energy to rank, so the pattern is in doubt, and with it the bands near the Fermi level. DFT often gives a metal weak moments that the real one lacks, so this one's may not be real.", "The energy above the hull has no value, since the competing phases weren't searched for spins that no one atom holds, which could lower them too. The crystal's state without spin lies at least 95 meV per atom above the hull, by our list of measured and predicted phases in the same method, and perhaps much more."]}, "run_times": {"this_property": ["Our DFT code, r²SCAN single point with density of states, 2 runs (11 atoms, 108 k-points, 672-point k-mesh for the density of states, spin-polarised): 14 to 18 min each on 16 vCPUs (Intel Xeon)."]}}